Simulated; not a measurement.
{"formula": "Cr2Mn21C6", "space_group": "P1", "property": "orbital make-up of the electronic states", "method": {"name": "r²SCAN, with Löwdin's projections of the states", "program": "our DFT code", "known_error": "In our tests on 61 crystals, our DFT code and VASP agreed within 0.05 eV on a centre and 1 point on a share nine times in ten, but another choice of orbitals often changes a share by 10 to 60% of itself, and typically moves a centre by 0.1 eV, or by 0.3 for an early metal's d and 0.7 for a metal's p."}, "notes": ["Our DFT code projects the states on free atoms' orbitals, made orthogonal by Löwdin's method, and our own script averages over energy, so counts and shares are approximate.", "A shell's centre is the mean energy of the middle 80% of its filled states, over all its element's atoms, and its marks are the means around their 10% and 90% points. Its count includes its share of the bonds, so a formally empty shell has one too.", "Energies are from the Fermi level, and states are counted down to −12 eV, or −17 for Cr 3d and C 2p. A shell may have gaps between its marks, so its centre is a mean and needn't be a level. Weight in a distant band can pull a mark far out, and the centre too.", "Densities of states are of both spins, and are converged to about 5%, except beside narrow peaks and in dips. Those at the Fermi level are averaged over about 0.1 eV, so beside a steep edge they take in its tail.", "The rest of the states lies in shells that aren't named, such as most elements' outer s, or in no orbital, as between the atoms. Most metals' empty p shells aren't projected on, so their neighbours' counts and shares take in part of that weight.", "The remaining notes are on the crystal's structure and ground state.", "r²SCAN puts the magnetic metals Cr, Fe and Co too low in energy beside many of their compounds, so one that has been made can seem unstable, most of all where that element is among its competing phases.", "A non-collinear magnetic order, of which none was calculated, may be lower.", "r²SCAN can give a metal moments that are too large, or that the real one lacks, and can choose the wrong order.", "r²SCAN's large moments on Mn made several metals' volumes over 5% too large in our tests."], "caution": "The crystal's structure or ground state is in some doubt; see the notes after the results.", "values": {"filled_shells": {"Cr 3d": {"electrons_per_atom": 5.0, "centre_eV": -2.59, "lower_mark_eV": -4.1, "upper_mark_eV": -1.1}, "Mn 3d": {"electrons_per_atom": 5.7, "centre_eV": -2.83, "lower_mark_eV": -5.1, "upper_mark_eV": -0.8}, "C 2p": {"electrons_per_atom": 3.6, "centre_eV": -5.23, "lower_mark_eV": -7.0, "upper_mark_eV": -2.2}}, "states_at_the_fermi_level_per_eV_per_atom": 0.45, "mean_states_per_eV_per_atom_in_ranges_from_the_fermi_level": {"−1.5 to 0 eV": 0.7, "−0.3 to 0 eV": 0.49, "0 to 0.3 eV": 0.62, "0 to 1.5 eV": 0.9}, "shares_at_the_fermi_level_percent": {"Mn 3d": 84, "Cr 3d": 4, "C 2p": 4, "the rest": 8}, "states_at_the_fermi_level_per_eV_per_atom_of_its_element": {"Cr 3d": 0.26, "Mn 3d": 0.52, "C 2p": 0.087}}, "structure": {"cell": {"a": 7.511, "b": 7.534, "c": 7.598, "alpha": 60.44, "beta": 60.67, "gamma": 60.24}, "sites": [["Cr", "1a", 0, 0, 0], ["Cr", "1a", 0.4974, 0.504, 0.4845], ["Mn", "1a", 0.1019, 0.6344, 0.6253], ["Mn", "1a", 0.2383, 0.2558, 0.5799], ["Mn", "1a", 0.2419, 0.5941, 0.2366], ["Mn", "1a", 0.2419, 0.921, 0.5795], ["Mn", "1a", 0.2503, 0.2541, 0.2338], ["Mn", "1a", 0.2501, 0.5883, 0.8959], ["Mn", "1a", 0.2575, 0.9028, 0.2416], ["Mn", "1a", 0.2661, 0.2484, 0.8972], ["Mn", "1a", 0.3975, 0.8692, 0.8521], ["Mn", "1a", 0.5843, 0.2621, 0.8985], ["Mn", "1a", 0.584, 0.9166, 0.2485], ["Mn", "1a", 0.5887, 0.2605, 0.237], ["Mn", "1a", 0.6267, 0.6344, 0.6215], ["Mn", "1a", 0.6334, 0.1068, 0.6192], ["Mn", "1a", 0.6337, 0.6389, 0.0828], ["Mn", "1a", 0.8658, 0.8661, 0.3952], ["Mn", "1a", 0.8672, 0.3967, 0.8585], ["Mn", "1a", 0.871, 0.8727, 0.8568], ["Mn", "1a", 0.9076, 0.2478, 0.5811], ["Mn", "1a", 0.9076, 0.5938, 0.2325], ["Mn", "1a", 0.9148, 0.2456, 0.2417], ["C", "1a", 0.5228, 0.5326, 0.9629], ["C", "1a", 0.529, 0.9763, 0.5171], ["C", "1a", 0.5338, 0.9736, 0.9559], ["C", "1a", 0.9636, 0.5353, 0.52], ["C", "1a", 0.973, 0.5297, 0.9595], ["C", "1a", 0.9754, 0.9689, 0.5162]], "relaxed_in": "r²SCAN", "starting_structure": "a calculated one from the Alexandria database"}, "ground_state": {"method": "r²SCAN", "program": "our DFT code", "energy_above_hull_meV_per_atom": 90, "magnetic_order": "ferrimagnetic", "kind_of_order_is_decided_in_this_method": false}, "notes_on_the_results": {"notes": ["Within 1.5 eV of the Fermi level the density of states, per eV and atom and averaged over about 0.1 eV, is highest (1.21) at the upper end of that range. Within 1.5 eV of the Fermi level it is lowest (0.45) at the Fermi level.", "The remaining notes are on the crystal's structure and ground state.", "The crystal's relaxation began in space group Fm-3m with 29 atoms in the primitive cell, and didn't keep that symmetry.", "The magnetic order is undecided, since the lowest states are too close to rank with confidence."]}, "run_times": {"this_property": ["Our DFT code, r²SCAN single point with density of states (29 atoms, 6×6×6 k-mesh, 11×11×11 k-mesh for the density of states, spin-polarised): 28 min on 16 vCPUs (AMD EPYC)."]}}